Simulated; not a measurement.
{"formula": "Ag4Au2Sn3", "space_group": "C2/m", "property": "Mössbauer parameters", "of": {"nucleus": "197Au"}, "method": {"name": "r²SCAN", "program": "dft", "known_error": "Those of linear gold(I) were 11 to 38% too small, and those of square-planar gold(III) up to 1.9 mm/s off, most of all where the measured one is near zero."}, "notes": ["Spin–orbit coupling is left out, which can move the gradients at and beside Au and Sn. In our tests it moved some heavy elements' by next to nothing, and Bi's in Bi₂Se₃ by over half.", "The line was fitted to shifts from −1.47 to +2.45 mm/s, so one outside that range may be further off."], "values": {"sites": {"Au": {"isomer_shift_mm_per_s": null, "quadrupole_splitting_mm_per_s": 1.34, "Vzz_1e21_V_per_m2": 12.7, "asymmetry": 0.05, "Vzz_axis": "at 83° to its shortest bond (to Sn)"}}}, "structure": {"cell": {"a": 8.443, "b": 4.789, "c": 10.118, "beta": 113.03}, "sites": [["Ag", "4i", 0.0952, 0, 0.7581], ["Ag", "4i", 0.3614, 0, 0.0613], ["Au", "4i", 0.2901, 0, 0.3309], ["Sn", "2a", 0, 0, 0], ["Sn", "4i", 0.3574, 0, 0.6285]], "relaxed_in": "r²SCAN", "starting_structure": "a calculated one from the Alexandria database"}, "ground_state": {"method": "r²SCAN", "program": "dft", "energy_above_hull_meV_per_atom": 48, "magnetic_order": "none"}, "notes_on_the_results": {"notes": ["The parameters are for atoms at rest. Velocities are for the γ ray of 77.3 keV. The splitting has the sign of eQVzz, for the ground level's tabulated quadrupole moment Q of +547 mb (Stone, IAEA, INDC(NDS)-0833, 2021).", "At Au the isomer shift comes out as +2.82 mm/s.", "By Löwdin's projections in the DFT code, Au's d orbitals hold 9.67 electrons, and dxy + dx²−y² − (dxz + dyz)/2 − dz² is −0.02, with z along the axis of Vzz. These counts move charge from anions to cations, so they compare only between sites with like neighbours, and to about 0.03 electron. A positive imbalance makes Vzz more positive, but uneven p orbitals, which aren't counted, often outweigh it.", "The isomer shift is against a source in Pt, from the density at the nucleus by a straight line that is fitted to the measured shifts of 12 sites. It misses those by nearly a fifth of their range, so the shift isn't given as a value.", "The remaining notes are on the crystal's structure and ground state.", "The crystal's relaxation began in space group P-1 with 9 atoms in the primitive cell, and ended within 0.03 Å of the higher symmetry of space group C2/m."]}, "run_times": {"this_property": ["r²SCAN single point with electric field gradients (9 atoms, 2,312 k-points): 92 s on 16 vCPUs (Intel Xeon).", "r²SCAN single point with electric field gradients on a coarser k-mesh as a check (9 atoms, 1,092 k-points): 1.7 min on 16 vCPUs (Intel Xeon).", "r²SCAN single point (9 atoms, 528 k-points): 40 s on 16 vCPUs (AMD EPYC).", "Together these used 62 vCPU-minutes."]}}